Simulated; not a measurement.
{"formula": "VOF", "space_group": "Pmn2_1", "property": "relaxed structure and formation energy", "method": {"name": "r²SCAN+U (U = 1 eV on V)", "program": "dft", "known_error": "On oxides and halides with a U in our tests, it missed measured formation enthalpies by 0.03 eV per atom and volumes by 1% on average. Its competing phases and elements may have used any of our builds. Put on one zero, their energies agreed within 0.13 meV per atom in nine of ten, but about one magnetic run in fifty ended in another state."}, "notes": ["The hull is built from a list of measured and predicted phases of these elements, in the same method. Most of those were relaxed by a learned potential and then loosely by DFT, which in a few left the potential's cell as it was.", "The energies of the metals with a U, and of O₂, F₂ and Cl₂, each have a shift that is fitted to measured formation enthalpies.", "In our tests on fluorides of Cr and Co, the method favoured the metal's higher valence by about 0.2 eV per metal atom, which bears on the energy above the hull.", "A label such as V1 counts that element's sites, in the structure's order.", "The formation energy is relative to V's fitted energy, O₂'s fitted energy and F₂'s fitted energy.", "The relaxed crystal is itself among the listed phases, one from the Materials Project.", "In our tests on oxides, the gap in r²SCAN with a U missed measured ones by 0.5 eV on average, and was about as often too wide as too narrow.", "r²SCAN+U can choose the wrong magnetic order, or give one to a crystal that really has none."], "caution": "Some of these results are doubtful; see the notes after them.", "values": {"formation_energy_eV_per_atom": -2.839, "energy_above_hull_meV_per_atom": 8, "band_gap_eV": 0.58, "gap_is_direct": false, "least_direct_gap_eV": 0.62, "density_g_per_cm3": 4.33, "volume_Å3_per_atom": 11.0, "magnetic_order": "ferromagnetic", "kind_of_order_is_decided_in_this_method": true, "net_moment_μB_per_formula_unit": 2.0, "dimensions_of_bonding": 3, "is_polar": true, "nearest_neighbours_Å": {"V–O": 1.87, "V–F": 2.07}, "neighbours": {"V1": "3 O (1 at 1.87 and 2 at 1.94 Å) and 3 F at 2.10 Å [VO₃F₃ octahedron, angles 79 to 106°]", "V2": "3 O (1 at 1.87 and 2 at 1.96 Å) and 3 F (1 at 2.07, 1 at 2.08 and 1 at 2.11 Å) [VO₃F₃ octahedron, angles 79 to 100°]", "O1": "3 V (1 at 1.87 and 2 at 1.96 Å)", "O2": "3 V (1 at 1.87, 1 at 1.94 and 1 at 1.96 Å)", "F1": "3 V (2 at 2.08 and 1 at 2.10 Å)", "F2": "3 V (1 at 2.07, 1 at 2.10 and 1 at 2.11 Å)"}, "shortest_distances_of_other_pairs_Å": {"V–V": 3.09}, "lowest_mixture_of_other_formulas": [{"formula": "V2O3", "space_group": "C2/c", "share_of_atoms": 0.556, "formation_energy_eV_per_atom": -2.517, "structure_is_from": "the Materials Project"}, {"formula": "VF3", "space_group": "R-3c", "share_of_atoms": 0.444, "formation_energy_eV_per_atom": -3.192}], "energy_above_that_mixture_meV_per_atom": -22}, "measured": ["Measured on VOF (rutile, P42/mnm): density 4.46 g/cm³ (directly observed density).", "Measured on VOF (rutile, P42/mnm): density 4.41 g/cm³ (X-ray density, X-ray cell)."], "structure": {"cell": {"a": 9.236, "b": 4.639, "c": 4.62}, "sites": [["V", "2a", 0, 0.2274, 0], ["V", "4b", 0.1673, 0.7199, 0.4295], ["O", "2a", 0, 0.926, 0.2683], ["O", "4b", 0.1674, 0.4322, 0.1459], ["F", "2a", 0, 0.5164, 0.6496], ["F", "4b", 0.166, 0.0423, 0.7502]], "relaxed_in": "r²SCAN+U (U = 1 eV on V)", "before_relaxation": {"source": "a calculated one from the Materials Project", "space_group": "Pmn2_1", "cell": {"a": 9.246, "b": 4.633, "c": 4.598}, "sites": [["V", "2a", 0, 0.2315, 0], ["V", "4b", 0.1671, 0.7223, 0.427], ["O", "2a", 0, 0.9281, 0.2618], ["O", "4b", 0.1663, 0.4324, 0.1447], ["F", "2a", 0, 0.5218, 0.6498], ["F", "4b", 0.1663, 0.044, 0.7467]]}}, "notes_on_the_results": {"notes": ["A learned potential took the relaxation's first steps, and DFT finished it. Its relaxation looked for no distortion of lower symmetry, except any that an order of spins or orbitals brings. A separate calculation of its harmonic phonons, in the same method, gave an imaginary mode. That may mean that the crystal would distort at 0 K, but in a metal or a magnet it can also be only an error of that calculation. These values are for the structure as given.", "Through its 3 O and 3 F, each V shares edges with 2 V, and corners with 8 V (V–O/F–V 126 to 133°).", "The crystal lies 8 meV per atom above another structure of this formula, one from our own calculations in space group Pmn2_1 too but with its atoms arranged differently. That structure has a formation energy of −2.847 eV per atom and 11.0 Å³ per atom, and is listed with 6 atoms in its primitive cell. On its own mesh of k-points, that structure's gap is 0.7 eV in r²SCAN+U (a full calculation may find another magnetic order, and a gap that differs by about 1 eV).", "Occupations of the d shells' natural orbitals, out of 1 for each spin, with U = 1 eV on V: V1, majority 0.98, 0.95, 0.27, 0.23, 0.17 and minority 0.20, 0.18, 0.10, 0.08, 0.06; V2, majority 0.98 × 2, 0.30, 0.21, 0.17 and minority 0.22, 0.14, 0.11, 0.06 × 2.", "The electrons with a U may settle in several states, and this is the lowest that a search found in this cell.", "The band gap is indirect, from Γ to a point near k = (0, 0.19, 0). At their nearest, the two edges' k-points lie 0.25 Å⁻¹ apart. Both edges of the gap belong to the majority spin. The least direct gap within one spin lies at a point near k = (0, 0.15, 0). Here k is in the reciprocal axes of the conventional cell."]}, "run_times": {"relaxation_and_ground_state": ["r²SCAN+U single point, 11 runs (18 atoms): from 13 s (24 k-points, spin-polarised, light settings) to 1.7 min (180 k-points, spin-polarised) on 4 vCPUs, summing to 8.8 min.", "r²SCAN+U single point, 11 runs (spin-polarised): from 6 s (18 atoms, 48 k-points) to 31 s (36 atoms, 90 k-points) on 16 vCPUs (AMD EPYC), summing to 4.0 min.", "r²SCAN+U search for the lowest filling of the orbitals, 2 runs (18 atoms, 18 k-points, spin-polarised, light settings): 20 to 78 s each on 4 vCPUs (Intel Xeon 6975P-C).", "r²SCAN+U relaxation, 2 runs (18 atoms, spin-polarised): 61 s (48 k-points, 5 steps) and 3.0 min (100 k-points, 6 steps) on 4 vCPUs (Intel Xeon).", "r²SCAN+U relaxation (36 atoms, 60 k-points, spin-polarised, 5 steps): 39 s on 16 vCPUs (AMD EPYC).", "r²SCAN+U single point with band energies (18 atoms, 180 k-points, bands at 108 k-points, spin-polarised): 4 s on one H100 GPU.", "r²SCAN+U single point with band energies, 2 runs (18 atoms, 180 k-points, spin-polarised): 74 s (bands at 24 k-points) and 75 s (bands at 7 k-points) on 4 vCPUs (Intel Xeon).", "Together these used 2.4 vCPU-hours and 4 s of an H100."]}}